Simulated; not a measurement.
{"material": "amorphous SiO₂/largely crystalline HfO₂ with an oxide layer of 75% Ge and 25% Zr", "family": "dipole layers between amorphous silica and largely crystalline hafnia", "design": {"dopant": "Zr", "codopant": "Ge", "share": 75}, "added_cations_1e14_per_cm2": {"Ge": 5.44, "Zr": 1.81}, "method": "Learned potentials made this structure. NEP89 quenched the two films, and PET-MAD relaxed them, and then, with every mass set to 25 u, melted the middle of the stack at 5000 K, held it at 3200 K for 4.5 ps, cooled it to 1400 K in 9 ps and then to 100 K, and relaxed it. r²SCAN at 500 eV (PAW, Γ point, dipole correction) then relaxed it for up to 12 steps, towards 0.12 eV/Å. Atoms tagged 0 stayed where the potentials put them, and those tagged 2 moved as one body. The undoped stacks' and crystalline oxides' values were calculated beforehand in the DFT code, with the same PAW files. A threshold shift is the vacuum step of a blank, which is the same stack with a layer of HfO₂, less this stack's.", "check_against_measurements": "This method missed its check: for six elements, differences between mean shifts were 0.32 V off, where 0.25 was allowed and predicting no change gives 0.44. That supports a large change's direction, and not its size. The other quantities are unchecked. No measured shift was compared for Ge. No measured shift was compared for Zr.", "limits": "There is no silicon channel, gate metal or fixed charge, and the layer was put at the interface by hand. The potentials have no explicit long-range electrostatics. PET-MAD's energies favour large dipoles more than r²SCAN's do, so it probably exaggerates differences between layers. The slab's free faces can set its gap. The melt's height is fixed by an assumed volume for each oxide, which the added thickness mostly repeats.", "note": "This is one small glass. Its step scatters from glass to glass by 0.6 to 1.2 V, depending on the layer, so only the mean of many is a prediction. A state's shares are as the DFT code divides it among the atoms, and another division would give other shares.", "zero_of_the_shifts": "The blank only adds HfO₂ to HfO₂, which should shift nothing, yet its vacuum step lies 0.26 ± 0.05 V from that of the stack with no layer, for an unknown cause. So the zero of these shifts is unsure by about that much, and those from the blank were mostly more negative than the measured ones. This layer's mean shift is negative from the blank and positive from the stack with no layer, so the calculation doesn't show which way it moves a threshold.", "threshold_shift_of_all_cells_V": {"mean": -0.076, "standard_error": 0.07, "cells": 124, "mean_from_the_stack_with_no_layer": 0.179}, "r2SCAN": {"vacuum_step_hafnia_less_silica_eV": -0.771, "slab_gap_eV": 3.548, "highest_filled_state_shares": {"O": 0.95, "Si": 0.0, "Hf": 0.05, "Ge": 0.0, "Zr": 0.0}, "lowest_empty_state_shares": {"O": 0.56, "Si": 0.11, "Hf": 0.0, "Ge": 0.31, "Zr": 0.02}, "threshold_shift_V": -0.145, "largest_force_left_eV_per_angstrom": 0.092, "dopants": {"Ge": {"effective_coordination_number": 3.98, "oxygen_bond_angstrom": 1.76, "share_of_its_oxygens_on_Si": 0.43, "share_of_its_oxygens_on_Hf": 0.43}, "Zr": {"effective_coordination_number": 4.22, "oxygen_bond_angstrom": 1.976, "share_of_its_oxygens_on_Si": 0.67, "share_of_its_oxygens_on_Hf": 0.22}}, "Si_O_Si_bridges": 39, "oxygens_on_one_Si": 18, "O_O_bonds": 0}, "structure_from_the_learned_potentials": {"cell_angstrom": [10.5, 10.5, 30.0], "elements": "O O O O O O O O O O Si O O Si O Si O Si Si Si O O Si O Si Si O O O O O O O O O Si Si Si Si O O O O Si Si Si Si O O O O O O Si O Si Si Si O Si Si O O O Si O O O O O O O O O Hf O O Hf O O O O Hf Hf O Hf Hf O O O O O O O Hf Hf Hf O O O Hf O O O O Hf O O O O O Hf Hf O O O O Hf O O O Hf Hf O O Hf Hf O O O Hf O Hf O O Hf Hf O Hf O Hf O O O O Ge Ge Ge O O O O O O Zr Ge O O O Ge O Ge O O O O O Zr", "tags": "111111010110011001101100110001111110100000001100101011010100010101000000212212122222111121121111122112211112221212222211212122112222211111212211111111111111111111111111", "positions_angstrom": [[1.083, 7.02, 11.464], [6.613, 7.829, 15.855], [9.705, 10.173, 11.265], [1.514, 0.454, 10.195], [1.784, 4.506, 11.965], [1.215, 9.033, 15.277], [4.453, 9.65, 7.197], [8.97, 6.834, 11.313], [8.537, 1.467, 6.748], [10.067, 8.455, 13.177], [2.322, 5.968, 11.556], [7.376, 3.233, 5.435], [0.946, 4.693, 7.437], [4.113, 2.942, 12.572], [6.037, 0.169, 11.103], [6.876, 3.673, 9.358], [5.668, 2.308, 6.96], [6.457, 0.769, 12.58], [1.724, 2.007, 10.672], [7.638, 4.477, 6.476], [7.379, 4.835, 10.338], [6.981, 2.131, 9.826], [7.037, 1.801, 6.22], [3.736, 7.984, 9.256], [0.947, 3.956, 17.507], [0.037, 10.311, 9.883], [4.227, 7.091, 6.849], [0.634, 2.072, 7.028], [2.06, 8.692, 7.33], [10.123, 2.774, 14.388], [4.312, 9.277, 15.105], [3.228, 5.771, 10.202], [9.912, 1.159, 16.659], [0.459, 2.071, 11.868], [10.255, 5.922, 13.483], [10.15, 5.696, 7.461], [10.296, 9.154, 14.599], [1.544, 3.213, 7.766], [5.978, 0.838, 9.607], [6.539, 0.26, 5.843], [0.088, 8.867, 9.163], [5.784, 6.479, 8.826], [7.687, 3.846, 7.974], [4.573, 2.698, 8.086], [4.855, 6.004, 12.533], [4.54, 6.715, 9.851], [0.469, 8.68, 7.58], [9.09, 5.178, 6.335], [5.346, 6.832, 11.231], [5.279, 3.87, 9.001], [6.546, 10.148, 13.75], [10.352, 9.984, 6.805], [3.147, 2.272, 11.406], [0.108, 1.535, 15.287], [9.738, 0.863, 8.935], [10.203, 7.083, 12.356], [5.798, 6.813, 7.218], [8.878, 5.467, 10.424], [4.536, 1.378, 9.042], [9.944, 0.983, 7.335], [3.575, 8.362, 7.667], [3.306, 6.464, 12.764], [6.461, 5.6, 6.389], [6.546, 3.298, 17.433], [6.073, 9.755, 7.06], [5.344, 1.917, 12.893], [9.519, 5.755, 8.954], [6.605, 8.215, 6.908], [3.15, 3.108, 7.425], [6.627, 10.364, 8.476], [1.504, 2.949, 9.354], [10.481, 7.232, 7.063], [4.648, 1.368, 22.747], [1.846, 4.178, 16.178], [1.146, 8.089, 24.137], [1.144, 9.343, 22.554], [10.169, 2.643, 20.367], [6.395, 5.505, 23.037], [9.78, 8.665, 18.703], [1.148, 6.618, 22.749], [6.394, 4.13, 24.507], [8.142, 9.345, 22.554], [9.896, 5.506, 23.037], [4.648, 2.838, 24.139], [1.102, 5.143, 18.665], [2.831, 1.032, 19.211], [1.255, 3.898, 20.5], [1.025, 0.079, 18.878], [8.145, 6.62, 22.747], [7.332, 7.855, 19.315], [9.834, 0.077, 20.849], [1.149, 4.092, 22.557], [8.399, 5.204, 19.252], [6.667, 0.102, 20.734], [3.032, 6.437, 18.986], [0.914, 9.25, 20.444], [4.601, 3.634, 20.474], [2.898, 1.69, 24.565], [2.895, 4.131, 24.515], [2.925, 5.215, 20.836], [9.944, 6.683, 19.315], [9.891, 1.691, 24.564], [2.898, 6.941, 24.565], [4.638, 7.336, 19.58], [8.976, 6.685, 17.399], [8.229, 8.642, 17.32], [7.988, 1.467, 12.552], [6.395, 9.381, 24.512], [8.146, 1.373, 22.738], [4.646, 6.62, 22.745], [2.664, 10.368, 20.818], [9.893, 0.255, 23.038], [8.118, 4.736, 17.247], [6.394, 6.939, 24.564], [9.896, 6.941, 24.563], [4.652, 9.344, 22.552], [4.643, 4.093, 22.556], [2.895, 0.255, 23.037], [8.212, 10.473, 18.661], [10.104, 5.19, 20.95], [1.145, 1.368, 22.754], [6.6, 1.348, 19.118], [4.647, 8.089, 24.137], [1.395, 2.637, 18.402], [2.896, 9.382, 24.506], [8.146, 2.839, 24.133], [8.405, 3.717, 20.518], [8.266, 2.464, 18.887], [8.146, 4.097, 22.551], [6.4, 1.688, 24.562], [8.145, 8.09, 24.138], [9.894, 4.133, 24.508], [6.398, 0.253, 23.036], [1.73, 1.461, 15.479], [9.912, 3.854, 17.12], [9.907, 1.252, 18.692], [8.273, 9.291, 20.448], [7.611, 5.198, 15.396], [1.146, 2.841, 24.141], [6.508, 2.823, 20.603], [2.897, 5.503, 23.042], [9.891, 9.382, 24.509], [9.73, 7.88, 20.972], [4.794, 5.214, 15.767], [6.195, 5.368, 20.768], [6.204, 6.184, 15.294], [2.815, 2.853, 15.517], [5.053, 4.139, 17.154], [2.944, 7.254, 17.199], [9.616, 4.3, 11.26], [6.696, 10.144, 16.765], [4.101, 4.562, 18.631], [6.274, 5.81, 17.815], [2.82, 2.628, 20.7], [2.87, 9.029, 16.415], [6.007, 9.491, 15.316], [10.227, 0.324, 14.067], [3.131, 3.12, 13.848], [4.82, 4.375, 12.269], [9.636, 0.948, 12.427], [4.679, 1.915, 19.173], [6.171, 6.531, 19.421], [9.095, 9.024, 15.61], [1.471, 7.474, 19.681], [3.418, 10.285, 17.789], [4.149, 2.664, 16.559], [5.866, 6.527, 13.635], [0.118, 4.093, 12.915]]}, "structure_after_r2SCAN": {"cell_angstrom": [10.5, 10.5, 30.0], "elements": "O O O O O O O O O O Si O O Si O Si O Si Si Si O O Si O Si Si O O O O O O O O O Si Si Si Si O O O O Si Si Si Si O O O O O O Si O Si Si Si O Si Si O O O Si O O O O O O O O O Hf O O Hf O O O O Hf Hf O Hf Hf O O O O O O O Hf Hf Hf O O O Hf O O O O Hf O O O O O Hf Hf O O O O Hf O O O Hf Hf O O Hf Hf O O O Hf O Hf O O Hf Hf O Hf O Hf O O O O Ge Ge Ge O O O O O O Zr Ge O O O Ge O Ge O O O O O Zr", "tags": "111111010110011001101100110001111110100000001100101011010100010101000000212212122222111121121111122112211112221212222211212122112222211111212211111111111111111111111111", "positions_angstrom": [[1.136, 6.939, 11.405], [6.657, 7.674, 15.75], [9.688, 10.174, 11.257], [1.511, 0.44, 10.17], [1.755, 4.398, 11.868], [1.279, 9.042, 15.233], [4.453, 9.65, 7.197], [9.008, 6.816, 11.304], [8.537, 1.467, 6.748], [10.209, 8.427, 13.099], [2.338, 5.851, 11.506], [7.376, 3.233, 5.435], [0.946, 4.693, 7.437], [4.134, 2.83, 12.536], [6.037, 0.128, 11.071], [6.876, 3.673, 9.358], [5.668, 2.308, 6.96], [6.47, 0.684, 12.556], [1.72, 1.988, 10.662], [7.638, 4.477, 6.476], [7.374, 4.845, 10.329], [6.977, 2.132, 9.83], [7.037, 1.801, 6.22], [3.736, 7.984, 9.256], [0.985, 3.926, 17.43], [0.029, 10.308, 9.884], [4.227, 7.091, 6.849], [0.634, 2.072, 7.028], [2.06, 8.692, 7.33], [10.071, 2.681, 14.32], [4.362, 9.142, 15.021], [3.239, 5.72, 10.144], [9.905, 1.083, 16.628], [0.468, 2.038, 11.856], [10.317, 5.884, 13.444], [10.15, 5.696, 7.461], [10.366, 9.092, 14.542], [1.544, 3.213, 7.766], [5.978, 0.838, 9.607], [6.539, 0.26, 5.843], [0.088, 8.867, 9.163], [5.784, 6.479, 8.826], [7.687, 3.846, 7.974], [4.573, 2.698, 8.086], [4.875, 5.853, 12.486], [4.531, 6.699, 9.838], [0.469, 8.68, 7.58], [9.09, 5.178, 6.335], [5.319, 6.775, 11.228], [5.279, 3.87, 9.001], [6.591, 10.002, 13.652], [10.352, 9.984, 6.805], [3.164, 2.179, 11.377], [0.084, 1.474, 15.258], [9.738, 0.863, 8.935], [10.274, 7.038, 12.307], [5.798, 6.813, 7.218], [8.881, 5.45, 10.422], [4.536, 1.378, 9.042], [9.944, 0.983, 7.335], [3.575, 8.362, 7.667], [3.32, 6.271, 12.744], [6.461, 5.6, 6.389], [6.518, 3.167, 17.447], [6.073, 9.755, 7.06], [5.333, 1.793, 12.916], [9.519, 5.755, 8.954], [6.605, 8.215, 6.908], [3.15, 3.108, 7.425], [6.627, 10.364, 8.476], [1.504, 2.949, 9.354], [10.481, 7.232, 7.063], [4.686, 1.37, 22.659], [1.906, 4.154, 16.116], [1.184, 8.091, 24.049], [1.182, 9.345, 22.466], [10.235, 2.589, 20.341], [6.433, 5.507, 22.948], [9.781, 8.65, 18.616], [1.186, 6.62, 22.661], [6.432, 4.132, 24.419], [8.18, 9.347, 22.466], [9.934, 5.508, 22.949], [4.686, 2.84, 24.05], [1.126, 5.112, 18.582], [2.886, 0.993, 19.122], [1.313, 3.866, 20.424], [1.094, 0.024, 18.77], [8.184, 6.623, 22.659], [7.326, 7.836, 19.224], [9.866, 0.052, 20.721], [1.187, 4.094, 22.469], [8.393, 5.188, 19.229], [6.723, 0.132, 20.677], [3.05, 6.398, 18.895], [0.957, 9.217, 20.362], [4.64, 3.612, 20.42], [2.936, 1.692, 24.476], [2.934, 4.133, 24.427], [2.954, 5.2, 20.751], [9.978, 6.653, 19.236], [9.929, 1.694, 24.476], [2.936, 6.944, 24.477], [4.651, 7.319, 19.438], [8.988, 6.6, 17.359], [8.258, 8.569, 17.238], [7.975, 1.42, 12.55], [6.433, 9.384, 24.424], [8.184, 1.375, 22.65], [4.684, 6.622, 22.657], [2.704, 10.341, 20.727], [9.932, 0.257, 22.95], [8.141, 4.599, 17.258], [6.433, 6.941, 24.476], [9.934, 6.943, 24.475], [4.69, 9.346, 22.464], [4.681, 4.095, 22.468], [2.934, 0.258, 22.949], [8.208, 10.471, 18.588], [10.152, 5.168, 20.859], [1.183, 1.37, 22.666], [6.661, 1.399, 19.046], [4.686, 8.091, 24.048], [1.415, 2.609, 18.33], [2.934, 9.384, 24.418], [8.184, 2.841, 24.045], [8.501, 3.686, 20.466], [8.38, 2.515, 18.757], [8.184, 4.099, 22.463], [6.438, 1.69, 24.473], [8.183, 8.092, 24.05], [9.932, 4.135, 24.42], [6.436, 0.255, 22.948], [1.707, 1.437, 15.427], [9.97, 3.847, 16.987], [9.942, 1.168, 18.69], [8.272, 9.274, 20.362], [7.622, 5.0, 15.396], [1.184, 2.843, 24.053], [6.59, 2.846, 20.51], [2.935, 5.505, 22.953], [9.929, 9.385, 24.421], [9.755, 7.864, 20.88], [4.811, 5.066, 15.708], [6.163, 5.375, 20.69], [6.24, 6.016, 15.253], [2.821, 2.799, 15.46], [5.034, 4.015, 17.111], [2.959, 7.192, 17.102], [9.593, 4.262, 11.25], [6.767, 10.008, 16.622], [4.089, 4.503, 18.562], [6.294, 5.711, 17.742], [2.86, 2.598, 20.626], [2.936, 8.983, 16.366], [6.063, 9.322, 15.203], [10.224, 0.26, 14.048], [3.148, 3.073, 13.797], [4.856, 4.236, 12.159], [9.636, 0.937, 12.434], [4.731, 1.88, 19.148], [6.178, 6.497, 19.317], [9.157, 8.865, 15.519], [1.495, 7.458, 19.572], [3.528, 10.236, 17.729], [4.129, 2.546, 16.526], [5.923, 6.309, 13.58], [0.11, 4.043, 12.898]]}, "run_times": ["melt and quench of 2 cells with the learned potential PET-MAD, 64 runs (168 atoms): 2,061 to 5,232 s each on 4 vCPUs (AMD EPYC, Intel Xeon).", "r²SCAN relaxation, 128 runs (168 atoms): 105 to 713 s each on 16 vCPUs (AMD EPYC, Intel Xeon).", "HSE06 single point, 3 runs (168 atoms): 410 to 518 s each on 16 vCPUs (AMD EPYC)."]}